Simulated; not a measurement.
{"formula": "Ba2IrZn", "space_group": "R3m", "property": "one free layer's structure and bands, and the energy to peel it off the crystal", "method": {"name": "r²SCAN+rVV10", "program": "dft", "known_error": "In our tests its exfoliation energies lay within the wide scatter of measurements for three crystals and 35% under the one measurement for a fourth, and of gapless layers only graphene has been compared, whose work function it put 0.3 eV too low."}, "notes": ["Those differ slightly, which adds to the error of any difference between the runs, and can by itself fail a check.", "The layer's values leave out spin–orbit coupling.", "The layer was relaxed with about 14 Å of vacuum between its images, keeping its symmetry, and wasn't tested for distortions or unstable vibrations. Its cell is converged to about 0.3% by its stress, with any steps made between relaxations in fixed cells.", "The space group and the ground state are the bulk crystal's, as are the sizes of the errors in the later notes, though their warnings about the method hold for the layer too."], "caution": "Some of these results are doubtful; see the notes after them.", "structure": {"free_layer": {"layer_group_in_its_standard_setting": "p-6m2", "cell": {"a": 4.452, "b": 4.452, "gamma": 120.0}, "columns": ["element", "x", "y", "height_Å"], "atoms": [["Ba", 0.0, 0.0, -2.032], ["Ba", 0.0, 0.0, 2.032], ["Ir", 0.3333, 0.6667, 0.0], ["Zn", 0.6667, 0.3333, 0.0]], "relaxed_in": "r²SCAN+rVV10"}, "bulk_crystal": {"cell": {"a": 4.428, "c": 25.463}, "sites": [["Ba", "3a", 0, 0, 0], ["Ba", "3a", 0, 0, 0.1626], ["Ir", "3a", 0, 0, 0.4145], ["Zn", "3a", 0, 0, 0.748]], "relaxed_in": "r²SCAN+rVV10", "starting_structure": "a calculated one from the Open Quantum Materials Database"}}, "values": {"exfoliation_energy_meV_per_Å2": 29.8, "exfoliation_energy_meV_per_atom": 127, "layer_band_gap_eV": 0.0, "layer_states_at_fermi_level_per_eV_per_atom": 0.57, "layer_work_function_eV": 2.76, "layer_magnetic_order": "none", "layer_thickness_between_outermost_nuclei_Å": 4.06, "layer_strain_when_freed_percent": 0.5, "layer_spacing_in_the_crystal_Å": 8.49, "shortest_contact_between_layers_Å": 5.04}, "ground_state": {"method": "r²SCAN+rVV10", "program": "dft", "energy_above_hull_meV_per_atom": 0, "magnetic_order": "none"}, "notes_on_the_results": {"notes": ["The shortest contact between the crystal's layers is Ba–Ba, which may be partly a chemical bond, unlike those in the van der Waals crystals of our tests."]}, "run_times": {"this_property": ["r²SCAN+rVV10 single point (4 atoms, 1,352 k-points): 50 s on 4 vCPUs (AMD EPYC).", "r²SCAN+rVV10 single point (4 atoms, 1,352 k-points): 30 s on 16 vCPUs (AMD EPYC).", "r²SCAN+rVV10 single point, 4 runs (4 atoms, 169 k-points, cell with vacuum): from 22 s to 73 s (spin-polarised) on 4 vCPUs (AMD EPYC), summing to 3.1 min.", "r²SCAN+rVV10 relaxation in a fixed cell, 3 runs (4 atoms, 169 k-points, cell with vacuum): from 49 s (3 steps) to 63 s (4 steps) on 4 vCPUs (AMD EPYC), summing to 2.7 min.", "r²SCAN+rVV10 single point with band energies (4 atoms, 169 k-points, bands at 90 k-points, cell with vacuum): 43 s on 4 vCPUs (AMD EPYC).", "Together these used 37 vCPU-minutes."]}}